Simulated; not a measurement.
{"defect": "a vacancy of O", "passivant": "Cl", "place": "1.2 Å into the amorphous InGaZnO₄ from interface 1, amorphous InGaZnO₄ under amorphous SiO₂", "stack": "amorphous SiO₂ on amorphous InGaZnO₄ (model 2)", "series": ["the passivants of one O vacancy (at O76, a vacancy of O) in a stack of amorphous SiO₂ on amorphous InGaZnO₄ (model 2), by the passivant", "Cl at the O vacancy of amorphous InGaZnO₄ in a stack of amorphous SiO₂ on amorphous InGaZnO₄ (model 2), by its depth at interface 1, amorphous InGaZnO₄ under amorphous SiO₂"], "model": "The clean cell has 245 atoms and is 11.0 × 11.0 Å in the plane. It repeats 14 Å of amorphous InGaZnO₄ and 13 Å of amorphous SiO₂, with no vacuum. The periodic stack has 14 Å of amorphous InGaZnO₄ and 13 Å of amorphous SiO₂, with two abrupt interfaces and no hydrogen. Both glasses were melted and quenched together, with walls to keep their cations from mixing, on the learned potential NEP89, and then annealed on the learned potential PET-MAD, while a restraint kept the layers from polarising along the normal. This one was chosen from 8 that r²SCAN relaxed, by their energies, gaps, built-in fields and odd coordinations. r²SCAN aged it by keeping whichever of 280 local disturbances lowered it, and relaxed its atoms and its period at a fixed area. It is one model of many possible local structures.", "method": "Plane-wave PAW DFT in our DFT code, with waves that fade out about a cutoff of 510 eV and end at 561, the one k-point (¼, ¼, ¼) and 0.01 eV of Gaussian smearing. The meta-GGA r²SCAN and the screened hybrid HSE06 each relaxed all the atoms, at a fixed lattice. The learned potential PET-MAD, which knows no charge, relaxed 52 starts of the bare defect and 48 with the passivant, and proposed their forms. Rough neutral single points, and then the relaxed states' orbitals, suggested which charges could be stable with the Fermi level between about -1.5 and 4.2 eV on HSE06's scale below. No charge past ±4 was tried, nor past ±2 in a cell that differs from the clean one only by an O atom or an added H. r²SCAN relaxed the likeliest forms, and any that were built by rule, with the charge +2, +1, 0 or −1 when bare and +1 or 0 with the passivant. In each charge that the bare defect or the passivated one held, it also relaxed any new form among the lowest two that another learned potential found from those forms and 32 or more distortions. For the bare and the passivated defect that search had two rounds, whose starts and forms are counted together, repeats included. The second had more and other distortions, and handed up to twice as many forms to r²SCAN. In the end, in the model of the images, one Gaussian and its dipole were replaced, unless that gave a lower energy, by three Gaussian charges of either sign, at the defect's centre and 4 Å above and below it, which add up to its own and are fitted to the far atoms' potential. The forms were then ranked again. HSE06 relaxed the lowest of them, and further starts. Each charge's lowest state was then solved again with a free spin and a search for lower electronic states. A charge counts only if it stays at the defect, and its periodic images are removed by this study's own solution of Komsa and Pasquarello's model for layered dielectrics. The single points are only of the charges that HSE06 holds. So small a cell can't show a shallow level. A layer's band edges are calculated apart, in the same functional on a k-mesh, and lined up by the potential at its inner atoms. They are the bulk material's, and lack a thin layer's confinement, though a monolayer's are those of the lone sheet. A crystal's have r²SCAN's shift from spin–orbit coupling, which nothing else has, and a glass's lie in the tails of its bands. No energy has vibrations or temperature.", "known_errors": "Against 10 measured activation energies of H₂'s reaction with dangling bonds and of the H's loss, with zero-point terms, HSE06 was 0.35 eV off on average (16% of their size). That missed our marks, but beat predicting no change between like cases. The others' mean misses were: HISS 0.36 eV (17%), r²SCAN 0.39 eV (18%). At the Si and Ge of a channel, its barriers counted from H₂ in the gas were on average 0.33 eV too low (21%), and its energies to free an H atom 0.48 eV too high (18%). Some of the measured barriers count from H₂ dissolved in the oxide, which could move that first error by 0.1 eV (6%) either way. Those are all in Si, SiGe, SiC or SiO₂, and no other material's, passivant's or step's energy was checked. r²SCAN's anharmonic X–H stretches were on average 2.6% from 12 measured ones, some of them on free surfaces. That failed our check, as it did no better between like cases than predicting no change. Against 10 measured levels of dangling bonds at Si and SiC under SiO₂, HSE06 was 0.58 eV off on average (28% of the gap). That failed our check, as it did no better between like cases than predicting no change. On Si its +1/0 levels were on average 0.31 eV too low (28%), and its 0/−1 levels 0.13 eV too high (12%). On SiC those of a C adatom over a second-layer C, which may not be the measured centre, were 2.01 eV too high (62%). Against 46 measured levels of main-group defects in bulk crystals, placed in the middle of such stacks' channels, HSE06 gave a value for 43, and was 0.13 eV off on average (7% of the gap). That missed our marks, but beat predicting no change between like cases. Against 24 measured levels of transition metals placed likewise, HSE06 was 0.18 eV off on average (13% of the gap). That passed our check. Against 9 measured levels in insulators, which are less surely assigned, HSE06 gave a value for 7, and was 0.54 eV off on average (8% of the insulator's calculated gap), mostly too low. That missed our marks, but beat predicting no change between like cases. Against 36 measured valence offsets at insulators, HSE06 was 0.73 eV off on average (36% of their size), mostly too low. That missed our marks, but beat predicting no change between like cases. HSE06's isotropic hyperfine couplings were a median of 22% from 9 measured ones. That missed our marks, but beat predicting no change between like cases. This stack's HSE06 barrier for holes from amorphous InGaZnO₄ into amorphous SiO₂, as a mean over its interfaces, is 0.48 eV (30%) under one laboratory's measurement. A 4×4 k-mesh moved r²SCAN's formation energies of seven defects by up to 0.03 eV (about 1%) in a stack on Si that is 12 Å wide, and a Si vacancy's by 0.18 eV (about 5%) in one of 11 Å. The search for forms had one round unless the method says two, and it can miss a lower one, above all in a glass. After one round, a harder search put some charge over 0.1 eV lower in r²SCAN in 18 of 70 random defects, by 0.55 eV on average (19% of those formation energies) and up to 1.3. After two, a third round did so in 8 of 50 others, by 0.47 eV on average (23% of those formation energies) and up to 1.0. A state with fewer than two unpaired electrons had our DFT code's light search for lower electronic states, and its standard one lowered none of 180 such states. In 139 defects, VASP's r²SCAN levels on the same structures differed by 0.02 eV on average (0.8% of the first layer's HSE06 gap). In 73 cases drawn at random, a wider search from another seed found a passivated form over 0.1 eV lower in r²SCAN for 21, by up to 3.44 eV (74% of its binding energy). In 69 cases, VASP's r²SCAN binding energy on the same structures differed by 0.03 eV on average (0.5%).", "notes": ["Where a charge has rebonded, that goes into its binding and reaction energies too.", "Bare: In HSE06's charge +2 every held start rebonded, so that the defect left the site at which it was made, or spread into the glass. A level to a charge that stayed includes that rearrangement, which needn't be undone when the carrier returns.", "Bare: In r²SCAN charge +2 lies 0.60 eV lower, by its relaxation alone, once the defect has moved to a site nearby, which r²SCAN's values leave out and the other functionals' include. So its levels and U with that charge don't compare with theirs.", "Bare: In charge +2 the atoms ended in different forms in HSE06 and r²SCAN, so part of their difference is one of structure.", "Bare: No vacancy was annealed. An ionic glass can close up around an ionised one, so charge +2 may reach lower forms, which would raise its levels. In two bulk cells of amorphous IGZO, anneals gained 0.5 to 0.9 eV, though much of that may have been the glass's own ageing.", "Bare: A level within about 1 eV of an edge of amorphous InGaZnO₄ may be that of a carrier which the glass traps by itself, beside the defect.", "Bare: At a level outside the gap of amorphous InGaZnO₄, one of the two charges would in time give its carrier to those bands. It stays at the defect here, since this thin cell's gap is wider or its own atoms hold it.", "With the passivant: Other charges were tried only in r²SCAN, which gave none that HSE06 took up. This cell can't show a shallow level."], "conventions": "Edges, levels and orbitals count from each functional's own valence edge of amorphous InGaZnO₄, where that layer comes nearest to the bare defect. A built-in field makes that edge vary with depth, which moves any energy that changes the charge. A binding energy is what it takes to remove the passivant, and a reaction energy is negative where passivation gives energy off. An energy at an edge or at mid-gap has the Fermi level there in amorphous InGaZnO₄, and each defect in its lowest held charge. Atoms keep their numbers in the clean stack, added ones follow those, and z runs across the layers. Each near atom is at its periodic image nearest the defect, so a bond may cross the cell's edge. An IAO charge is an atom's charge in our DFT code's intrinsic atomic orbitals.", "band_edges_eV": {"HSE06": {"amorphous InGaZnO₄": {"valence": 0.0, "conduction": 2.62}, "amorphous SiO₂": {"valence": -1.47, "conduction": 6.01}}, "HISS": {"amorphous InGaZnO₄": {"valence": 0.0, "conduction": 3.55}, "amorphous SiO₂": {"valence": -1.63, "conduction": 6.91}}, "TASK": {"amorphous InGaZnO₄": {"valence": 0.0, "conduction": 2.47}, "amorphous SiO₂": {"valence": -1.7, "conduction": 6.8}}, "r²SCAN": {"amorphous InGaZnO₄": {"valence": 0.0, "conduction": 1.51}, "amorphous SiO₂": {"valence": -1.45, "conduction": 4.91}}}, "binding_energy_eV": {"against a free Cl atom": {"with both in charge +1": {"HSE06": 4.1, "HISS": 4.38, "r²SCAN": 4.28}, "at the valence edge": {"r²SCAN": 2.55}, "at mid-gap": {"r²SCAN": 3.31}, "at the conduction edge": {"r²SCAN": 4.03}}}, "reaction_energy_at_mid-gap_eV": {"exchanging atoms with Cl₂ molecules": {"r²SCAN": -2.01}, "from HCl, giving off 1/2 H₂": {"r²SCAN": -1.04}}, "effect on the gap of amorphous InGaZnO₄": {"bare, it has the charge +2 across the gap, as a fixed charge or an ionised donor; with the passivant, it has the charge +1 across the gap, as a fixed charge or an ionised donor": ["HSE06"], "bare, it has a deep level in the gap, with a charge that has rebonded; with the passivant, it has the charge +1 across the gap, as a fixed charge or an ionised donor": ["HISS"], "bare, it has a deep level in the gap; with the passivant, it has the charge +1 across the gap, as a fixed charge or an ionised donor": ["r²SCAN"]}, "lowest_held_charges_as_the_Fermi_level_rises_through_that_gap": {"bare": {"HSE06": ["+2"], "r²SCAN": ["+2", "0"]}, "passivated": {"HSE06": ["+1"], "HISS": ["+1"], "r²SCAN": ["+1"]}}, "charge_transition_levels_eV": {"bare": {"+2/+1, which are never the lowest together in HSE06": {"r²SCAN": 1.73}, "+2/0": {"r²SCAN": 1.5}, "+1/0, which are never the lowest together in HSE06": {"HSE06": 2.1, "HISS": 2.65, "TASK": 1.22, "r²SCAN": 1.26}}, "passivated": "No deep level was found."}, "agreement_of_the_functionals": {"spread_of_the_binding_energy_at_mid-gap": "1.31 eV, or 65% of HSE06's binding energy", "all_give_the_reaction_with_the_elements_one_sign": true, "all_give_one_effect_on_the_gap": false}, "bare_at_mid-gap_in_HSE06": [{"charge": "+2", "net_spin_moment_mu_B": 0, "atoms": [{"atom": "Zn58", "bonds_angstrom": {"O77": 1.92, "O183": 1.979, "O180": 2.062, "O99": 2.245, "O113": 2.246}, "iao_charge": 1.53, "iao_charge_in_the_clean_stack": 1.52}, {"atom": "Zn56", "bonds_angstrom": {"O77": 1.902, "O131": 1.983, "O233": 2.031, "O86": 2.178}, "bond_angles_degrees": [86.4, 102.6, 109.5, 113.9, 114.3, 126.2], "iao_charge": 1.52, "iao_charge_in_the_clean_stack": 1.52}, {"atom": "In24", "bonds_angstrom": {"O77": 2.059, "O181": 2.108, "O79": 2.149, "O99": 2.176, "O122": 2.222}, "iao_charge": 1.24, "iao_charge_in_the_clean_stack": 1.24}, {"atom": "Ga11", "bonds_angstrom": {"O191": 1.859, "O119": 1.866, "O110": 1.887, "O212": 1.891}, "bond_angles_degrees": [90.0, 95.2, 102.2, 102.5, 126.1, 146.0], "iao_charge": 1.13, "iao_charge_in_the_clean_stack": 1.08}, {"atom": "O77", "bonds_angstrom": {"Zn56": 1.902, "Zn58": 1.92, "In24": 2.059}, "bond_angles_degrees": [102.5, 120.0, 133.2], "iao_charge": -1.17, "iao_charge_in_the_clean_stack": -0.82}, {"atom": "Ga12", "bonds_angstrom": {"O122": 1.803, "O127": 1.826, "O86": 1.88, "O80": 1.887}, "bond_angles_degrees": [84.3, 100.4, 103.2, 118.2, 119.9, 124.5], "iao_charge": 1.08, "iao_charge_in_the_clean_stack": 1.05}, {"atom": "Ga15", "bonds_angstrom": {"O230": 1.812, "O202": 1.86, "O89": 1.865, "O119": 1.896}, "bond_angles_degrees": [93.1, 103.7, 105.2, 105.5, 117.1, 128.6], "iao_charge": 1.09, "iao_charge_in_the_clean_stack": 1.09}, {"atom": "O191", "bonds_angstrom": {"Ga11": 1.859, "In30": 2.127}, "bond_angles_degrees": [105.9, 118.2, 130.3], "iao_charge": -0.79, "iao_charge_in_the_clean_stack": -0.77}], "distances_across_the_defect_angstrom": {"Zn58–In24": 3.1, "Zn58–Zn56": 3.31, "Zn56–In24": 3.64}, "new_bonds_angstrom": {"In26–O236": 2.49, "In29–O98": 2.45, "Zn56–O77": 1.9, "Zn58–O77": 1.92}, "broken_bonds_angstrom": {"Ga11–O77": 3.37, "Ga12–O77": 3.48, "Ga15–O191": 2.5, "In25–O110": 2.98, "In25–O119": 3.19}, "largest_move_of_a_host_atom_angstrom": {"within 5 Å": 2.14, "beyond": 0.43}, "included_correction_for_periodic_images_eV": 0.27}], "passivated_in_HSE06": [{"charge": "+1", "net_spin_moment_mu_B": 0, "atoms": [{"atom": "Cl246", "bonds_angstrom": {"Zn58": 2.278, "Zn56": 2.324, "In24": 2.608}, "bond_angles_degrees": [87.6, 112.3, 123.4], "iao_charge": -0.44}, {"atom": "In33", "bonds_angstrom": {"O106": 2.07, "O78": 2.124, "O79": 2.128, "O122": 2.133, "O241": 2.175}, "iao_charge": 1.27, "iao_charge_in_the_clean_stack": 1.25}, {"atom": "O186", "bonds_angstrom": {"Si157": 1.63, "Zn44": 1.927}, "bond_angles_degrees": [118.5], "iao_charge": -1.08, "iao_charge_in_the_clean_stack": -1.03}, {"atom": "In34", "bonds_angstrom": {"O98": 1.984, "O78": 2.103, "O222": 2.116, "O183": 2.185, "O82": 2.247}, "iao_charge": 1.28, "iao_charge_in_the_clean_stack": 1.29}, {"atom": "O192", "bonds_angstrom": {"Si158": 1.603, "In23": 2.245, "In36": 2.253}, "bond_angles_degrees": [95.8, 100.5, 106.8], "iao_charge": -0.89, "iao_charge_in_the_clean_stack": -0.91}, {"atom": "In36", "bonds_angstrom": {"O134": 2.004, "O221": 2.061, "O120": 2.15, "O233": 2.196, "O192": 2.253}, "iao_charge": 1.32, "iao_charge_in_the_clean_stack": 1.34}, {"atom": "O87", "bonds_angstrom": {"Si158": 1.611, "Si149": 1.633}, "bond_angles_degrees": [123.0], "iao_charge": -0.9, "iao_charge_in_the_clean_stack": -0.88}], "new_bonds_angstrom": {"In24–Cl246": 2.61, "In36–O192": 2.25, "Zn56–Cl246": 2.32, "Zn58–Cl246": 2.28}, "broken_bonds_angstrom": {"In34–O192": 3.12, "In36–O87": 2.77}, "largest_move_of_a_host_atom_angstrom": {"within 5 Å": 0.76, "beyond": 1.09}, "included_correction_for_periodic_images_eV": 0.07, "near_atoms_angstrom": {"Cl246": [0.0, 0.0, 0.0], "Zn58": [1.94, 1.2, 0.04], "Zn56": [-0.31, -1.89, -1.32], "In24": [-1.16, 2.11, -1.01], "O99": [0.55, 2.95, 0.06], "O79": [-2.58, 1.45, 0.56], "O233": [-0.41, -2.98, 0.36], "O77": [-0.36, 1.08, -2.83], "O186": [-2.59, -1.61, 0.51], "O204": [-0.73, -1.51, 2.62], "O180": [2.49, 0.51, 1.84], "Si157": [-1.5, -2.37, 1.45], "O113": [3.2, -0.25, -1.0], "O131": [1.29, -2.21, -2.47], "O86": [-1.29, -1.65, -3.05], "O122": [1.21, -2.05], "Si174": [-2.56, 1.69, 2.18], "O120": [-2.56, 0.12], "O183": [3.05, 2.41, -0.92], "In33": [-4.11, 0.44, -0.51], "Si158": [1.18, 3.86, 1.31], "In36": [1.46, -4.11, 0.61], "O134": [1.89, -3.48, 2.46], "Zn44": [-3.84, -2.68, -0.5], "In23": [1.88, 4.16, -1.48], "O106": [-4.74, -1.28, -1.47], "Si149": [-1.48, 4.42, 2.17], "O221": [1.17, -4.9, -1.28], "O87": [0.07, 4.87, 1.9], "O192": [2.29, 4.79, 0.64], "O241": [-5.48, 0.19, 1.16], "O78": [-5.46, 1.78, -1.45], "In34": [4.86, 3.62, -0.7], "O222": [3.79, 4.65, -2.21], "O82": [-4.58, 4.6, -1.98], "O98": [-5.45, 4.4, 0.99]}}], "higher_forms_with_the_passivant": {"charge +1": {"HSE06": [{"eV_higher": 0.05, "net_spin_moment_mu_B": 0, "new_bonds_angstrom": {"In24–O90": 2.36, "In24–Cl246": 2.69, "In36–O192": 2.2, "In40–O80": 2.39, "Zn56–Cl246": 2.35, "Zn58–Cl246": 2.24, "Zn59–O77": 2.05}, "broken_bonds_angstrom": {"In24–O77": 3.85, "In33–O186": 2.87, "In34–O192": 3.16, "In36–O87": 2.98}}], "r²SCAN": [{"eV_higher": 0.11, "net_spin_moment_mu_B": 0, "new_bonds_angstrom": {"In24–O90": 2.38, "In24–Cl246": 2.69, "In36–O192": 2.22, "In40–O80": 2.39, "Zn56–Cl246": 2.34, "Zn58–Cl246": 2.25, "Zn59–O77": 2.07}, "broken_bonds_angstrom": {"In24–O77": 3.79, "In33–O186": 2.71, "In34–O192": 3.19, "In36–O87": 2.95, "Zn59–O86": 2.76}}, {"eV_higher": 0.14, "net_spin_moment_mu_B": 0, "new_bonds_angstrom": {"In24–O212": 2.32, "In24–Cl246": 2.56, "In29–O98": 2.43, "Zn56–Cl246": 2.35, "Zn58–Cl246": 2.23, "Zn59–O77": 2.04}, "broken_bonds_angstrom": {"Ga15–O191": 2.62, "Zn59–O86": 2.77}}, {"net_spin_moment_mu_B": 0, "new_bonds_angstrom": {"In36–O192": 2.38, "Zn56–O77": 2.02, "Zn56–Cl246": 2.23, "Zn58–Cl246": 2.34}, "broken_bonds_angstrom": {"In34–O192": 3.21, "Zn56–O233": 3.59}}]}}, "charges_tried_and_not_held_with_the_passivant": {"r²SCAN": {"0": "an electron lay in the stack's own empty states, wholly or in part"}}, "run_times": ["r²SCAN relaxation in our DFT code, 28 runs (244 to 245 atoms): 64 to 317 s each on 16 vCPUs (AMD EPYC, Intel Xeon).", "search of the defect's forms with the learned potential PET-MAD, 4 runs (244 to 245 atoms): 113 to 566 s each on 16 vCPUs (AMD EPYC, Intel Xeon).", "r²SCAN single point with a search for lower states in our DFT code, 5 runs (244 to 245 atoms): 114 to 151 s each on 16 vCPUs (AMD EPYC).", "r²SCAN rough single points on the proposed forms in our DFT code, 10 runs (244 to 245 atoms): 36 to 181 s each on 16 vCPUs (AMD EPYC, Intel Xeon).", "relaxations with a learned potential, and not DFT, 8 runs (244 to 245 atoms): 7 to 19 s each on one shared H100.", "HSE06 relaxation in our DFT code, 4 runs (244 to 245 atoms): 437 to 647 s each on 16 vCPUs (AMD EPYC).", "HSE06 single point with a search for lower states in our DFT code, 3 runs (244 to 245 atoms): 33 to 38 s each on one H200.", "HSE06 relaxation in our DFT code (244 atoms): 29 s on one H100.", "HSE06 relaxation in our DFT code, 2 runs (244 to 245 atoms): 17 to 30 s each on one H200.", "HSE06 single point with a search for lower states in our DFT code, 2 runs (244 to 245 atoms): 37 to 39 s each on one H100.", "HISS single point with a search for lower states in our DFT code, 2 runs (244 atoms): 61 to 75 s each on one H100.", "HISS single point with a search for lower states in our DFT code, 3 runs (244 to 245 atoms): 55 to 61 s each on one H200.", "TASK single point with a search for lower states in our DFT code, 4 runs (244 to 245 atoms): 140 to 220 s each on 16 vCPUs (AMD EPYC)."]}